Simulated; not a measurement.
{"property": "XPS core-level shifts at a defect", "host": "monoclinic HfO₂", "formula": "HfO2", "space_group": "P2_1/c", "defect": "In on a site of Hf next to Zr on a site of Hf", "symbol": "In_Hf–Zr_Hf(-1)", "charge": -1, "series": ["Core-level shifts of In in monoclinic HfO₂", "Core-level shifts of Zr in monoclinic HfO₂", "Core-level shifts of the host's atoms around a guest on a site of Hf next to Zr on a site of Hf in monoclinic HfO₂"], "method": "Every value is calculated by DFT, and not measured, in the plane-wave PAW program VASP 6.6.1. The cell has 144 sites, on a lattice from r²SCAN in our DFT code, with one mean-value k-point, a cutoff of 410 eV and the PAW files Hf_sv_GW, In_d, O and Zr_sv. The start is the lowest state of this charge in an earlier search of many sites, shapes and spins, in r²SCAN and HSE06. Its relaxation is in the meta-GGA r²SCAN, as a closed shell. That state's bonds, charges and core levels are used to choose at most three atoms, within 5.5 Å of the defect. On that structure, r²SCAN, the screened hybrid HSE06 and the GGA PBEsol give each one's binding energy as the difference of two total energies (ΔSCF), without and with a whole core hole. Its electron leaves the cell, the valence electrons relax, and the atoms and the other core electrons are held. The hole has no spin, and there is no spin–orbit coupling. Such an energy holds a constant of the PAW file, so only its shift is given, from a reference in the same supercell. Our own code aligns each cell with the perfect one by its far atoms' core levels, and takes out the potential of a charged defect's images, as Kumagai and Oba's point charges (Phys. Rev. B 89, 195205) in the crystal's calculated static permittivity. Bader charges are from critic2, with the smooth valence density summed in the whole density's basins, so they can differ from all-electron ones. The warm-ups start from neutral atoms' density, which in a charged cell draws a harmless warning from VASP's mixer (BRMIX).", "definitions": "A positive shift is to a higher binding energy. It's that between two peaks of one sample, with one Fermi level, in the limit of few defects. A defect that moves the Fermi level also moves all the peaks together, which isn't counted. A charged defect's own potential is counted, with no screening by free carriers or by a nearby defect of the other sign. The initial-state part is from the Kohn–Sham core level in the ground state, and the screening part is the rest, which is negative where the electrons screen the hole better than at the reference. The final state is the one that an SCF with a closed shell reached, and there are no satellites, widths or intensities. Few atoms lie beside a dilute defect, so a shift doesn't show that its peak could be seen. A small v is a vacancy.", "lab_check": "This method missed its lab check, whose mark was a mean miss of 25%. On 36 shifts of a host's atom with one or two known bonds changed, r²SCAN's mean miss was 0.63 eV, or 56% of the measured shifts' mean size (59% in HSE06 and 52% in PBEsol). Of the 34 that were measured at 0.3 eV or more, it gave 33 the right sign and 1 almost no shift, but it gave the smaller shift of Si–H in silicon the wrong sign. All are lines of O, C, Si, Ge or As, so no metal's line was checked, and none was measured at a lone defect in a bulk crystal. They are of the same bond at a surface, at an interface or in a film, where its strain, screening and charge differ. Our shift was too large in 13 of the 14 where our defect was charged (mostly O–H), and too small in 15 of the 22 where it was neutral. On 6 shifts between two forms of a guest, mostly in heavily doped or implanted samples, r²SCAN's mean miss was 2.55 eV (89%), with every sign right. Most of that miss is from two shifts in SiO₂ between forms of opposite charge, which it made about 2.5 times too large.", "known_error": "In our tests in r²SCAN, a cell about twice as large moved 35 shifts at 16 charged defects by a mean 0.02 eV (1.5% of their mean size) and at most 0.08, and 12 shifts at 6 neutral ones by a mean 0.04 eV (6%) and at most 0.15, at a deep defect in silicon. A cutoff of 600 eV with harder PAW files for the light elements moved 20 shifts by a mean 0.01 eV (0.7%). Like atoms' core levels in the perfect cells differ by up to 0.04 eV, and mostly by under 0.01, so a shift of under 0.1 eV means little. Searching 61 defects again, with three times the random moves, found a lower state at 7 of their 183 stable charges (4%).", "lines": [{"line": "In 3d", "atom": "In1", "which": "the defect's own In", "neighbours_in_r²SCAN": "7 O at 2.10 to 2.39 Å", "Bader_charge_in_r²SCAN_e": 2.01, "against": "the line of In_Hf(-1) in the same crystal", "shift_eV": {"r²SCAN": 0.02, "HSE06": 0.02, "PBEsol": 0.01}, "agreement_between_methods": "The three methods agree that it's within 0.1 eV of zero. They span 0.01 eV.", "parts_in_r²SCAN_eV": {"initial_state": 0.02, "screening": 0.0}, "alignment_and_images_included_in_r²SCAN_eV": 0.02, "reference_sites_in_r²SCAN": [{"neighbours": "7 O at 2.10 to 2.39 Å", "Bader_charge_e": 2.01}]}, {"line": "Zr 3d", "atom": "Zr2", "which": "the defect's own Zr", "neighbours_in_r²SCAN": "7 O at 2.01 to 2.28 Å", "Bader_charge_in_r²SCAN_e": 2.65, "against": "the line of Zr_Hf(0) in the same crystal", "shift_eV": {"r²SCAN": -0.27, "HSE06": -0.29, "PBEsol": -0.28}, "agreement_between_methods": "The three methods agree on the sign. They span 0.02 eV, or 7% of their mean size.", "parts_in_r²SCAN_eV": {"initial_state": -0.27, "screening": 0.0}, "alignment_and_images_included_in_r²SCAN_eV": -0.17, "reference_sites_in_r²SCAN": [{"neighbours": "7 O at 2.05 to 2.26 Å", "Bader_charge_e": 2.66}]}, {"line": "O 1s", "atom": "O3", "which": "the O whose bonds the defect changes most, or one of several such, which is on or near a site of its own, 2.0 Å from the nearest part of the defect", "neighbours_in_r²SCAN": "1 Zr at 2.01 Å, 1 Hf at 2.09 Å and 1 In at 2.12 Å", "Bader_charge_in_r²SCAN_e": -1.28, "against": "the line of O on the same kind of site in the perfect crystal", "shift_eV": {"r²SCAN": -0.49, "HSE06": -0.51, "PBEsol": -0.48}, "shift_from_the_mean_line_of_all_its_sites_eV": {"r²SCAN": -0.74, "HSE06": -0.77, "PBEsol": -0.72}, "agreement_between_methods": "The three methods agree on the sign. They span 0.03 eV, or 6% of their mean size.", "parts_in_r²SCAN_eV": {"initial_state": -0.37, "screening": -0.12}, "alignment_and_images_included_in_r²SCAN_eV": -0.16, "reference_sites_in_r²SCAN": [{"share": 0.5, "neighbours": "4 Hf at 2.14 to 2.25 Å", "Bader_charge_e": -1.35, "shift_from_the_mean_eV": 0.24}, {"is_this_atom's": true, "share": 0.5, "neighbours": "3 Hf at 2.04 to 2.14 Å", "Bader_charge_e": -1.29, "shift_from_the_mean_eV": -0.24}]}], "structure_in_r²SCAN": {"shape": "One In lies on a 7-fold site of Hf, with 7 O at 2.10 to 2.39 Å. One Zr lies on a 7-fold site of Hf, with 7 O at 2.01 to 2.28 Å. Those two atoms are 3.91 Å apart.", "largest_force_eV_per_Å": 0.03, "triplet_above_the_closed_shell_at_this_structure_and_k_point_eV": 4.68, "nearest_and_most_shifted_atoms": {"columns": "atom, x, y and z (Å from the defect's middle), Bader charge (e), and initial-state shift (eV; Hf 4f, In 3d, O 1s and Zr 3d) from its own site in the perfect crystal, or for one of the defect's own atoms from its reference", "rows": ["In1 -1.426 -1.315 0.225 +2.01 +0.02", "Zr2 1.426 1.315 -0.225 +2.65 -0.27", "O3 -0.276 0.292 -0.533 -1.28 -0.37", "O4 0.283 2.865 0.491 -1.30 -0.16", "O5 0.366 -2.375 0.519 -1.28 -0.38", "O6 0.710 1.989 -2.146 -1.30 -0.20", "O7 2.122 -0.155 1.199 -1.36 -0.17", "O8 -2.124 -2.763 -1.240 -1.33 -0.26", "O9 3.035 2.449 -1.213 -1.36 -0.18", "O10 -0.666 -0.597 2.187 -1.29 -0.45", "O11 -3.061 -0.130 1.226 -1.35 -0.42", "O12 2.548 -0.243 -1.434 -1.36 -0.16", "O13 -2.568 -2.871 1.432 -1.33 -0.26", "O14 2.597 2.377 1.424 -1.36 -0.17", "O15 -2.639 -0.175 -1.489 -1.34 -0.49", "Hf16 1.025 -1.702 2.393 +2.64 -0.29", "Hf17 -1.016 0.883 -2.398 +2.64 -0.29", "Hf18 1.464 -3.861 -0.222 +2.63 -0.29"]}, "references": {"In_Hf(-1)": "One In lies on a 7-fold site of Hf, with 7 O at 2.10 to 2.39 Å.", "Zr_Hf(0)": "One Zr lies on a 7-fold site of Hf, with 7 O at 2.05 to 2.26 Å."}, "primitive_cell_Å": ["5.1136 0.0000 -0.0068", "0.0000 5.1816 0.0000", "-0.8647 0.0000 5.2237"], "supercell_matrix": [[-1, 2, -1], [1, 2, 1], [2, -1, -1]], "nearest_image_Å": 12.4}, "run_times": ["r²SCAN relaxation in VASP, with core levels and a triplet's single point, 3 runs (144 atoms): 491 to 991 s each on 16 vCPUs (AMD EPYC, Intel Xeon).", "r²SCAN relaxation of the perfect cell in VASP, with core levels and Bader charges (144 atoms): 341 s on 16 vCPUs (AMD EPYC).", "r²SCAN single point in VASP, and its Bader charges in critic2, 4 runs (144 atoms): 203 to 371 s each on 16 vCPUs (AMD EPYC, Intel Xeon).", "r²SCAN single points without a core hole and with each, in VASP, from a semilocal warm-up, 4 runs (144 atoms): 433 to 1,772 s each on 16 vCPUs (AMD EPYC, Intel Xeon).", "HSE06 single point without a core hole, in VASP, from a semilocal warm-up, 4 runs (144 atoms): 1,096 to 2,278 s each on 16 vCPUs (AMD EPYC, Intel Xeon).", "HSE06 single point with a core hole, in VASP, from a semilocal warm-up, 7 runs (144 atoms): 1,086 to 1,861 s each on 16 vCPUs (AMD EPYC, Intel Xeon).", "PBEsol single points without a core hole and with each, in VASP, from a semilocal warm-up, 4 runs (144 atoms): 286 to 806 s each on 16 vCPUs (AMD EPYC, Intel Xeon).", "PBEsol single point without a core hole, in VASP, from a semilocal warm-up (144 atoms): 222 s on 16 vCPUs (AMD EPYC)."]}